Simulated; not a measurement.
{"material": "amorphous SiO₂/largely crystalline HfO₂ with an oxide layer of 75% Ti and 25% Ge", "family": "dipole layers between amorphous silica and largely crystalline hafnia", "design": {"dopant": "Ti", "codopant": "Ge", "share": 25}, "added_cations_1e14_per_cm2": {"Ge": 1.81, "Ti": 5.44}, "method": "Learned potentials made this structure. NEP89 quenched the two films, and PET-MAD relaxed them, and then, with every mass set to 25 u, melted the middle of the stack at 5000 K, held it at 3200 K for 4.5 ps, cooled it to 1400 K in 9 ps and then to 100 K, and relaxed it. r²SCAN at 500 eV (PAW, Γ point, dipole correction) then relaxed it for up to 12 steps, towards 0.12 eV/Å. Atoms tagged 0 stayed where the potentials put them, and those tagged 2 moved as one body. The undoped stacks' and crystalline oxides' values were calculated beforehand in the DFT code, with the same PAW files. A threshold shift is the vacuum step of a blank, which is the same stack with a layer of HfO₂, less this stack's.", "check_against_measurements": "This method missed its check: for six elements, differences between mean shifts were 0.32 V off, where 0.25 was allowed and predicting no change gives 0.44. That supports a large change's direction, and not its size. The other quantities are unchecked. No measured shift was compared for Ge. Measured with Ti alone, in other stacks: about +0.25 V for 1 nm of its oxide (Maeng et al., Applied Physics Letters 96, 082905, 2010).", "limits": "There is no silicon channel, gate metal or fixed charge, and the layer was put at the interface by hand. The potentials have no explicit long-range electrostatics. PET-MAD's energies favour large dipoles more than r²SCAN's do, so it probably exaggerates differences between layers. The slab's free faces can set its gap. The melt's height is fixed by an assumed volume for each oxide, which the added thickness mostly repeats.", "note": "This is one small glass. Its step scatters from glass to glass by 0.6 to 1.2 V, depending on the layer, so only the mean of many is a prediction. A state's shares are as the DFT code divides it among the atoms, and another division would give other shares.", "zero_of_the_shifts": "The blank only adds HfO₂ to HfO₂, which should shift nothing, yet its vacuum step lies 0.26 ± 0.05 V from that of the stack with no layer, for an unknown cause. So the zero of these shifts is unsure by about that much, and those from the blank were mostly more negative than the measured ones. This layer's mean shift is negative from the blank and positive from the stack with no layer, so the calculation doesn't show which way it moves a threshold.", "threshold_shift_of_all_cells_V": {"mean": -0.078, "standard_error": 0.054, "cells": 124, "mean_from_the_stack_with_no_layer": 0.187}, "r2SCAN": {"vacuum_step_hafnia_less_silica_eV": -1.302, "slab_gap_eV": 3.465, "highest_filled_state_shares": {"Si": 0.01, "O": 0.94, "Hf": 0.05, "Ti": 0.01, "Ge": 0.0}, "lowest_empty_state_shares": {"Si": 0.01, "O": 0.2, "Hf": 0.03, "Ti": 0.76, "Ge": 0.0}, "threshold_shift_V": -0.55, "largest_force_left_eV_per_angstrom": 0.11, "dopants": {"Ge": {"effective_coordination_number": 4.17, "oxygen_bond_angstrom": 1.785, "share_of_its_oxygens_on_Si": 0.33, "share_of_its_oxygens_on_Hf": 0.78}, "Ti": {"effective_coordination_number": 3.86, "oxygen_bond_angstrom": 1.834, "share_of_its_oxygens_on_Si": 0.38, "share_of_its_oxygens_on_Hf": 0.57}}, "Si_O_Si_bridges": 42, "oxygens_on_one_Si": 12, "O_O_bonds": 0}, "structure_from_the_learned_potentials": {"cell_angstrom": [10.5, 10.5, 29.0], "elements": "Si Si Si O O O O O Si O O O O O O O O O Si O Si O O O Si O O O O O Si O Si O O Si Si O Si Si Si O O O Si O O O Si O O Si O Si Si O O O O O O O O Si O O O Si Si O Si Si Hf O O Hf Hf O Hf O O O O O O Hf O Hf O Hf Hf O O Hf Hf O O O O Hf O O Hf O O O O Hf Hf Hf O Hf O O O O O Hf O O O O O Hf O Hf Hf O Hf O O O Hf O Hf O O O O O Hf O O O O Ti Ti O O O Ti Ti O Ge O O O Ge O Ti O O Ti O O O O O", "tags": "101000110010010110110100101010110101100011110110011011010001100101011000122122212221121222221212122211121121112211112121112121221111222221211121111111111111111111111111", "positions_angstrom": [[6.198, 7.737, 11.196], [5.356, 6.507, 5.925], [5.452, 1.7, 9.294], [4.18, 5.397, 5.764], [1.628, 4.806, 5.693], [1.114, 8.47, 7.859], [4.363, 2.357, 10.371], [3.845, 0.89, 14.26], [8.049, 5.33, 6.137], [6.78, 2.412, 8.59], [0.196, 1.874, 13.05], [6.089, 2.103, 6.073], [2.906, 4.525, 7.988], [3.163, 2.982, 12.676], [0.042, 10.028, 6.061], [6.933, 3.761, 10.491], [5.408, 4.712, 12.325], [6.75, 5.894, 5.332], [3.077, 5.592, 9.262], [7.141, 9.034, 11.431], [1.043, 8.726, 6.267], [5.283, 8.114, 9.911], [2.514, 9.02, 5.708], [9.442, 9.755, 8.393], [0.318, 1.821, 9.6], [4.476, 9.098, 7.611], [6.809, 6.289, 10.75], [7.927, 3.803, 6.646], [0.906, 8.599, 10.387], [8.487, 1.21, 6.842], [8.559, 3.694, 10.414], [2.474, 0.775, 11.711], [0.017, 8.71, 9.017], [9.055, 3.592, 11.916], [3.513, 2.834, 6.052], [2.967, 2.264, 11.197], [9.644, 3.094, 13.313], [0.571, 7.324, 5.607], [4.574, 1.642, 6.425], [4.758, 7.742, 8.445], [3.863, 2.522, 14.116], [9.364, 2.545, 9.61], [6.125, 0.515, 10.133], [1.645, 3.252, 18.301], [0.358, 5.767, 6.046], [1.933, 5.974, 10.413], [0.144, 0.627, 10.741], [5.62, 6.753, 7.508], [9.351, 6.058, 8.572], [0.194, 6.91, 12.385], [9.073, 5.03, 9.731], [4.083, 9.208, 6.031], [4.513, 5.098, 9.919], [1.386, 7.31, 11.322], [9.804, 0.37, 7.265], [9.542, 7.454, 9.295], [4.896, 7.964, 5.306], [0.142, 5.61, 7.666], [4.504, 1.344, 8.029], [7.0, 0.9, 12.625], [2.665, 7.978, 12.105], [0.369, 1.413, 7.969], [4.37, 0.25, 5.607], [5.864, 4.935, 10.803], [9.456, 5.36, 5.31], [1.202, 9.986, 13.312], [3.315, 7.041, 8.612], [0.872, 0.636, 12.226], [6.229, 10.387, 11.62], [8.207, 6.273, 7.458], [3.06, 4.377, 6.365], [7.349, 2.369, 7.054], [4.441, 10.301, 15.945], [9.885, 5.223, 23.638], [6.388, 8.03, 23.693], [8.218, 10.398, 19.444], [1.139, 9.181, 23.262], [9.887, 10.473, 23.639], [8.136, 3.931, 23.267], [4.834, 1.001, 17.723], [1.137, 7.711, 21.872], [1.135, 5.187, 21.68], [2.886, 5.224, 23.633], [10.128, 4.344, 14.15], [9.706, 9.114, 19.722], [2.887, 1.348, 22.163], [4.403, 3.463, 18.263], [8.139, 9.18, 23.266], [6.384, 2.781, 23.694], [6.386, 1.344, 22.169], [1.136, 3.931, 23.261], [8.134, 2.46, 21.88], [6.52, 0.612, 15.411], [2.888, 6.597, 22.163], [6.383, 2.514, 17.976], [4.645, 10.437, 21.681], [4.613, 6.355, 17.856], [2.888, 8.034, 23.689], [4.642, 5.188, 21.682], [4.637, 3.931, 23.264], [9.806, 3.971, 19.482], [1.226, 6.228, 17.957], [8.206, 5.432, 19.437], [8.137, 7.71, 21.877], [2.534, 0.842, 16.506], [6.689, 3.953, 19.35], [8.136, 5.184, 21.683], [3.85, 7.931, 18.976], [8.653, 4.456, 15.816], [7.81, 9.463, 15.808], [4.639, 7.712, 21.875], [9.885, 1.345, 22.166], [2.208, 8.662, 19.609], [6.261, 1.14, 19.962], [3.638, 8.778, 17.199], [6.386, 6.404, 20.002], [8.136, 10.435, 21.684], [10.122, 2.38, 18.304], [6.386, 5.221, 23.64], [8.188, 1.594, 18.247], [7.898, 5.639, 13.943], [5.314, 5.758, 15.068], [1.135, 10.436, 21.679], [0.873, 10.052, 19.654], [9.89, 8.033, 23.69], [4.334, 7.223, 15.935], [4.64, 9.181, 23.264], [1.135, 2.46, 21.872], [0.992, 5.158, 19.547], [8.364, 5.53, 17.52], [0.454, 0.515, 17.88], [9.944, 6.376, 20.067], [6.388, 6.595, 22.167], [4.637, 2.462, 21.874], [9.886, 6.596, 22.165], [6.387, 10.471, 23.642], [2.888, 10.474, 23.632], [9.903, 1.156, 20.089], [2.885, 2.783, 23.687], [5.233, 9.24, 19.41], [4.905, 5.07, 19.453], [3.04, 0.986, 19.933], [9.887, 2.783, 23.691], [7.859, 9.425, 17.747], [5.606, 7.409, 12.685], [9.451, 6.726, 13.813], [3.026, 2.517, 17.271], [6.982, 3.424, 16.402], [3.599, 8.879, 14.62], [8.619, 8.217, 14.365], [0.709, 10.462, 16.099], [6.102, 5.861, 13.523], [4.77, 9.954, 12.147], [6.803, 1.793, 14.121], [10.017, 6.337, 15.526], [5.462, 2.882, 14.083], [5.859, 8.702, 15.829], [4.666, 0.37, 19.641], [3.051, 6.05, 19.989], [1.042, 6.924, 16.343], [9.523, 0.133, 15.586], [1.673, 2.636, 10.184], [3.153, 9.508, 12.972], [9.897, 3.186, 16.58], [0.864, 8.75, 16.402], [2.527, 6.519, 15.499], [3.282, 3.153, 15.535], [8.326, 2.643, 14.245]]}, "structure_after_r2SCAN": {"cell_angstrom": [10.5, 10.5, 29.0], "elements": "Si Si Si O O O O O Si O O O O O O O O O Si O Si O O O Si O O O O O Si O Si O O Si Si O Si Si Si O O O Si O O O Si O O Si O Si Si O O O O O O O O Si O O O Si Si O Si Si Hf O O Hf Hf O Hf O O O O O O Hf O Hf O Hf Hf O O Hf Hf O O O O Hf O O Hf O O O O Hf Hf Hf O Hf O O O O O Hf O O O O O Hf O Hf Hf O Hf O O O Hf O Hf O O O O O Hf O O O O Ti Ti O O O Ti Ti O Ge O O O Ge O Ti O O Ti O O O O O", "tags": "101000110010010110110100101010110101100011110110011011010001100101011000122122212221121222221212122211121121112211112121112121221111222221211121111111111111111111111111", "positions_angstrom": [[6.284, 7.697, 11.148], [5.356, 6.507, 5.925], [5.485, 1.654, 9.268], [4.18, 5.397, 5.764], [1.628, 4.806, 5.693], [1.114, 8.47, 7.859], [4.427, 2.305, 10.356], [3.987, 0.799, 14.058], [8.049, 5.33, 6.137], [6.78, 2.412, 8.59], [0.416, 1.891, 13.013], [6.089, 2.103, 6.073], [2.906, 4.525, 7.988], [3.204, 2.914, 12.587], [0.042, 10.028, 6.061], [6.971, 3.682, 10.588], [5.314, 4.746, 12.25], [6.75, 5.894, 5.332], [3.13, 5.573, 9.235], [7.288, 8.959, 11.282], [1.043, 8.726, 6.267], [5.311, 8.062, 9.908], [2.514, 9.02, 5.708], [9.442, 9.755, 8.393], [0.323, 1.787, 9.597], [4.476, 9.098, 7.611], [6.852, 6.22, 10.73], [7.927, 3.803, 6.646], [0.948, 8.604, 10.356], [8.487, 1.21, 6.842], [8.588, 3.64, 10.379], [2.555, 0.682, 11.598], [0.017, 8.71, 9.017], [9.289, 3.584, 11.792], [3.513, 2.834, 6.052], [3.006, 2.202, 11.122], [9.839, 3.093, 13.195], [0.571, 7.324, 5.607], [4.574, 1.642, 6.425], [4.758, 7.742, 8.445], [4.021, 2.43, 13.941], [9.346, 2.469, 9.565], [6.206, 0.446, 10.022], [1.803, 3.132, 18.052], [0.358, 5.767, 6.046], [2.006, 5.932, 10.394], [0.166, 0.605, 10.76], [5.62, 6.753, 7.508], [9.351, 6.058, 8.572], [0.354, 6.878, 12.293], [9.024, 4.98, 9.661], [4.083, 9.208, 6.031], [4.588, 5.052, 9.807], [1.512, 7.312, 11.233], [9.804, 0.37, 7.265], [9.555, 7.442, 9.314], [4.896, 7.964, 5.306], [0.142, 5.61, 7.666], [4.504, 1.344, 8.029], [7.234, 0.828, 12.472], [2.791, 8.015, 11.963], [0.369, 1.413, 7.969], [4.37, 0.25, 5.607], [5.884, 4.88, 10.76], [9.456, 5.36, 5.31], [1.339, 10.028, 13.37], [3.315, 7.041, 8.612], [0.978, 0.603, 12.204], [6.416, 10.33, 11.498], [8.207, 6.273, 7.458], [3.06, 4.377, 6.365], [7.349, 2.369, 7.054], [4.618, 10.197, 15.74], [10.072, 5.094, 23.307], [6.576, 7.9, 23.362], [8.446, 10.237, 19.129], [1.326, 9.052, 22.931], [10.074, 10.344, 23.308], [8.323, 3.801, 22.936], [5.05, 0.852, 17.478], [1.324, 7.582, 21.541], [1.323, 5.057, 21.349], [3.073, 5.094, 23.303], [10.304, 4.369, 14.0], [9.978, 9.004, 19.375], [3.074, 1.218, 21.833], [4.584, 3.286, 18.05], [8.326, 9.051, 22.936], [6.571, 2.651, 23.363], [6.573, 1.215, 21.838], [1.324, 3.802, 22.931], [8.322, 2.33, 21.549], [6.689, 0.527, 15.212], [3.075, 6.468, 21.833], [6.577, 2.368, 17.715], [4.833, 10.307, 21.35], [4.757, 6.214, 17.591], [3.075, 7.904, 23.358], [4.83, 5.058, 21.351], [4.825, 3.801, 22.933], [9.953, 3.867, 19.137], [1.42, 6.12, 17.648], [8.377, 5.33, 19.142], [8.325, 7.581, 21.547], [2.763, 0.71, 16.301], [6.883, 3.843, 19.041], [8.323, 5.054, 21.353], [4.12, 7.807, 18.776], [8.739, 4.408, 15.588], [7.948, 9.332, 15.535], [4.827, 7.582, 21.545], [10.072, 1.215, 21.836], [2.513, 8.619, 19.394], [6.454, 1.049, 19.672], [3.863, 8.652, 17.002], [6.536, 6.295, 19.69], [8.324, 10.305, 21.353], [10.287, 2.253, 17.98], [6.574, 5.092, 23.31], [8.371, 1.427, 17.929], [8.043, 5.492, 13.71], [5.581, 5.662, 14.966], [1.323, 10.307, 21.349], [1.124, 9.97, 19.282], [10.077, 7.903, 23.359], [4.491, 7.115, 15.72], [4.828, 9.052, 22.934], [1.322, 2.33, 21.542], [1.164, 5.032, 19.224], [8.426, 5.498, 17.231], [0.641, 0.421, 17.497], [10.129, 6.26, 19.74], [6.576, 6.465, 21.837], [4.825, 2.332, 21.543], [10.074, 6.466, 21.834], [6.575, 10.342, 23.312], [3.076, 10.344, 23.301], [10.12, 1.031, 19.756], [3.072, 2.654, 23.357], [5.524, 9.133, 19.123], [5.075, 4.919, 19.159], [3.246, 0.89, 19.598], [10.075, 2.653, 23.36], [8.077, 9.241, 17.456], [5.745, 7.415, 12.662], [9.58, 6.613, 13.618], [3.197, 2.361, 17.077], [7.107, 3.286, 16.119], [3.729, 8.802, 14.449], [8.691, 8.098, 14.078], [0.869, 10.341, 15.666], [6.248, 5.803, 13.38], [4.963, 9.911, 12.056], [6.99, 1.74, 13.961], [10.115, 6.341, 15.352], [5.615, 2.77, 13.787], [6.02, 8.594, 15.559], [4.877, 0.242, 19.341], [3.222, 5.936, 19.694], [1.234, 6.825, 16.041], [9.66, 0.001, 15.268], [1.7, 2.587, 10.146], [3.34, 9.512, 12.852], [10.01, 3.152, 16.321], [1.091, 8.659, 16.079], [2.712, 6.411, 15.175], [3.497, 3.047, 15.37], [8.506, 2.604, 14.059]]}, "run_times": ["melt and quench of 2 cells with the learned potential PET-MAD, 64 runs (168 atoms): 2,078 to 5,121 s each on 4 vCPUs (AMD EPYC, Intel Xeon).", "r²SCAN relaxation, 128 runs (168 atoms): 101 to 669 s each on 16 vCPUs (AMD EPYC, Intel Xeon).", "HSE06 single point, 4 runs (168 atoms): 376 to 597 s each on 16 vCPUs (AMD EPYC)."]}